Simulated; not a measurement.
{"formula": "Ca5Cr3O12", "space_group": "Pnma", "property": "relaxed structure and formation energy", "method": {"name": "r²SCAN+U (U = 1 eV on Cr)", "program": "dft", "known_error": "On oxides and halides with a U in our tests, it missed measured formation enthalpies by 0.03 eV per atom and volumes by 1% on average. Its competing phases and elements may have used any of our builds. Put on one zero, their energies agreed within 0.13 meV per atom in nine of ten, but about one magnetic run in fifty ended in another state."}, "notes": ["The hull is built from a list of measured and predicted phases of these elements, in the same method. Most of those were relaxed by a learned potential and then loosely by DFT, which in a few left the potential's cell as it was.", "The energies of the metals with a U, and of O₂, F₂ and Cl₂, each have a shift that is fitted to measured formation enthalpies.", "The states at the Fermi level are averaged over about 0.1 eV.", "A label such as Ca1 counts that element's sites, in the structure's order.", "The formation energy is relative to fcc Ca, Cr's fitted energy and O₂'s fitted energy.", "Our list of phases has no other structure of this formula, so none was compared.", "r²SCAN+U can choose the wrong magnetic order, or give one to a crystal that really has none."], "caution": "Some of these results are doubtful; see the notes after them.", "values": {"formation_energy_eV_per_atom": -2.725, "energy_above_hull_meV_per_atom": 13, "band_gap_eV": 0.0, "states_at_fermi_level_per_eV_per_atom": 0.27, "unenhanced_sommerfeld_coefficient_mJ_per_K2_per_mol_of_atoms": 0.63, "density_g_per_cm3": 3.3, "volume_Å3_per_atom": 13.81, "magnetic_order": "ferromagnetic", "kind_of_order_is_decided_in_this_method": false, "net_moment_μB_per_formula_unit": 4.0, "dimensions_of_bonding": 3, "is_polar": false, "nearest_neighbours_Å": {"Cr–O": 1.68, "Ca–O": 2.29}, "neighbours": {"Ca1": "9 O (8 at 2.41 to 2.80 and 1 at 3.31 Å) and 2 Cr at 3.14 Å", "Ca2 and Ca3": "7 O at 2.29 to 2.65 Å [more O from 3.30 Å]", "Cr1": "4 O (1 at 1.68 and 3 at 1.70 Å) [CrO₄ tetrahedron, angles 104 to 122°]", "Cr2": "4 O (1 at 1.72, 2 at 1.73 and 1 at 1.74 Å) [CrO₄ tetrahedron, angles 103 to 120°]", "O1": "1 Cr at 1.68 Å and 3 Ca (2 at 2.45 and 1 at 3.31 Å)", "O2": "1 Cr at 1.70 Å and 4 Ca (2 at 2.55, 1 at 2.65 and 1 at 2.80 Å)", "O3, O4, O5 and O7": "1 Cr at 1.70 to 1.74 Å and 3 Ca at 2.29 to 2.65 Å", "O6": "1 Cr at 1.73 Å and 3 Ca (1 at 2.32 and 2 at 2.33 Å)"}, "shortest_distances_of_other_pairs_Å": {"Ca–Cr": 3.1, "Ca–Ca": 3.56, "Cr–Cr": 3.97}, "lowest_mixture_of_other_formulas": [{"formula": "CaCrO4", "space_group": "I4_1/amd", "share_of_atoms": 0.5, "formation_energy_eV_per_atom": -2.456, "structure_is_from": "the Materials Project"}, {"formula": "CaO", "space_group": "Fm-3m", "share_of_atoms": 0.267, "formation_energy_eV_per_atom": -3.293, "structure_is_from": "the Materials Project"}, {"formula": "CaCr2O4", "space_group": "Pnma", "share_of_atoms": 0.233, "formation_energy_eV_per_atom": -2.708, "structure_is_from": "the Materials Project"}], "energy_above_that_mixture_meV_per_atom": 13}, "structure": {"cell": {"a": 6.719, "b": 16.009, "c": 10.27}, "sites": [["Ca", "4c", 0.0441, 0.25, 0.179], ["Ca", "8d", 0.1245, 0.5923, 0.567], ["Ca", "8d", 0.1829, 0.6064, 0.1683], ["Cr", "4c", 0.0269, 0.25, 0.578], ["Cr", "8d", 0.1373, 0.5721, 0.8712], ["O", "4c", 0.276, 0.25, 0.5918], ["O", "4c", 0.4286, 0.25, 0.0742], ["O", "8d", 0.0415, 0.1202, 0.0342], ["O", "8d", 0.0437, 0.6569, 0.3563], ["O", "8d", 0.0731, 0.0085, 0.7684], ["O", "8d", 0.1886, 0.0398, 0.4849], ["O", "8d", 0.2241, 0.6522, 0.7721]], "relaxed_in": "r²SCAN+U (U = 1 eV on Cr)", "before_relaxation": {"source": "a calculated one from the Materials Project", "space_group": "Pnma", "cell": {"a": 6.801, "b": 16.221, "c": 10.417}, "sites": [["Ca", "4c", 0.0389, 0.25, 0.1768], ["Ca", "8d", 0.1254, 0.5925, 0.5666], ["Ca", "8d", 0.1806, 0.6064, 0.1664], ["Cr", "4c", 0.0253, 0.25, 0.5784], ["Cr", "8d", 0.1389, 0.5715, 0.8703], ["O", "4c", 0.2757, 0.25, 0.5874], ["O", "4c", 0.4212, 0.25, 0.0729], ["O", "8d", 0.0412, 0.12, 0.0345], ["O", "8d", 0.0436, 0.6568, 0.3546], ["O", "8d", 0.0735, 0.0096, 0.7678], ["O", "8d", 0.1875, 0.0388, 0.4858], ["O", "8d", 0.2273, 0.6524, 0.7718]]}}, "notes_on_the_results": {"notes": ["DFT reaches this structure both by itself and after a learned potential has taken the relaxation's first steps. No distortion of lower symmetry was looked for, except any that an order of spins or orbitals brings, so the crystal may be unstable against one.", "Through its 9 O, Ca1 shares faces with 4 Ca, edges with 4 Ca and 2 Cr, and corners with 5 Cr. Through its 7 O, Ca2 shares a face with 1 Ca, edges with 4 Ca and 2 Cr, and corners with 4 Ca and 3 Cr. Through its 7 O, Ca3 shares edges with 5 Ca and 2 Cr, and corners with 4 Ca and 3 Cr. Through its 4 O, Cr1 shares edges with 4 Ca, and corners with 5 Ca. Through its 4 O, Cr2 shares edges with 3 Ca, and corners with 6 Ca.", "The relaxed crystal is itself among the listed phases, one from the Materials Project, and the Materials Project or the COD lists a sample in its space group.", "The magnetic order is undecided, since the lowest states are too close to rank with confidence.", "Occupations of the d shells' natural orbitals, out of 1 for each spin, with U = 1 eV on Cr: Cr1, majority 0.96, 0.45, 0.43, 0.40, 0.39 and minority 0.40, 0.37 × 2, 0.33, 0.26; Cr2, majority 0.97, 0.72, 0.41, 0.38, 0.37 and minority 0.35, 0.33 × 2, 0.26, 0.22.", "The electrons with a U may settle in several states, and this is the lowest that a search found in this cell.", "Any gap is under 0.05 eV. Its Fermi level lies about 0.4 eV below a gap of about 0.9 eV, with 8 holes between them for every 80 atoms.", "The crystal comes out as a metal with its U, which suits insulators: a U favours moments, and an order of charges or orbitals that would open a gap can be missed."]}, "run_times": {"relaxation_and_ground_state": ["The learned potential PET-OMat, first guess at the structure, which DFT may not use (80 atoms): 16 s on 4 vCPUs (AMD EPYC).", "r²SCAN+U single point, 72 runs: from 19 s (80 atoms, 6 k-points, spin-polarised, light settings) to 9.4 min (80 atoms, 24 k-points, spin-polarised, light settings) on 16 vCPUs (AMD EPYC), summing to 2.9 h.", "r²SCAN+U search for the lowest filling of the orbitals, 3 runs (80 atoms, 4 k-points, spin-polarised, light settings): 55 s to 15 min each on 16 vCPUs (AMD EPYC), summing to 30 min.", "r²SCAN+U relaxation, 2 runs (80 atoms, spin-polarised): 55 s (12 k-points, 7 steps) and 3.5 min (36 k-points, 8 steps) on 16 vCPUs (AMD EPYC).", "r²SCAN+U single point with band energies, 3 runs (80 atoms, 96 k-points, spin-polarised): from 2.6 min (bands at 10 k-points) to 6.2 min (bands at 78 k-points) on 16 vCPUs (AMD EPYC), summing to 13 min.", "Together these used 59 vCPU-hours."]}}